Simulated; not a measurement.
{"formula": "Si3N4", "space_group": "P6_3/m", "property": "a dopant's or impurity's charge states, levels and formation energy", "of": {"defect": "Ba on Si's site"}, "series": ["Guests on Si's site in Si3N4 (P6_3/m)", "Ba on Si's site in different crystals"], "results": {"r²SCAN": {"method": {"name": "r²SCAN supercell at one k-point, searched from several starting structures in PBEsol, corrected for its size, and set against HSE06's band edges, with the energies of the states that are stable or nearly so from a larger supercell of 168 atoms", "program": "VASP 6.6.1 for the supercells and the alignment of the band edges, and our DFT code for the host's permittivities, gap in HSE06 and competing phases, with our own scripts for the search, the relaxations and the size correction", "known_error": "As it's run here, against 16 measured levels of s and p elements on a site (12 in Si or Ge), this method was 0.09 eV off on average, or 7% of the gap (34% at worst), where guessing mid-gap is 31% off. That passed our mark. It gave no value for 2 more. The tests of the method as it's run here weren't blind: the calculation, and our rules for which values count, were refined after results on those cases had been seen, though nothing was fitted to them. Localised holes have come out as much as 0.8 eV too deep, which for Zn in Ga₂O₃ was 108% of the measured depth. Formation energies were checked only for 8 interstitial 3d metals in Si, and were 0.43 eV (16%) from measured ones on average, and mostly too low.", "formation_energies": "They are VASP's, all lowered by 0.06 eV, which is our DFT code's difference from it on single points at a charge of −2, each with its own elements. That is because VASP's PAW files here are lighter."}, "values": {"host_band_gap_in_HSE06_eV": 5.77, "stable_charges": [0, -1, -2], "further_charges_may_be_stable": true, "transition_levels": [{"charges": "0/-1", "above_valence_band_eV": null, "below_conduction_band_eV": null}, {"charges": "-1/-2", "rests_on": "the carrier's orbital in the distorted cell without it, which avoids self-interaction", "above_valence_band_eV": 2.61, "below_conduction_band_eV": 3.16, "kind": "hole localised at the defect"}], "formation_energy_with_fermi_level_at_valence_band_top_eV": {"0": null, "-1": 10.02, "-2": 12.63}, "formation_energy_with_fermi_level_in_mid_gap_eV": 6.86, "growth_for_these_energies": {"favours_the_defect": "most", "chemical_potentials_from_elements_at_0_K_eV": {"Ba": -2.52, "Si": -1.6}, "in_equilibrium_with": ["N₂ gas at 1000 K and 1 bar", "solid BaSi₇N₁₀ from the Materials Project"]}, "unpaired_electrons": {"-1": 1, "-2": 0}, "capture_of_a_carrier": {"charge_before": -1, "captures": "electron", "zero_phonon_line_eV": 3.15, "relaxation_energy_eV": 0.84, "mean_phonon_energy_meV": 100, "huang_rhys_factor": 8.5, "classical_barrier_to_nonradiative_capture_eV": 1.58, "emission_peak_if_radiative_eV": 2.31, "emission_width_at_300_K_eV": 0.7}}, "bader_charges": {"method": "Bader's partition of r²SCAN's density in our DFT code, on VASP's structures and spins, in units of e. They are usually much smaller than formal charges.", "by_the_cell's_charge": {"−2": {"guest": 1.39, "atom_that_it_replaces": 3.22, "nearest_neighbours": [{"element": "N", "count": 7, "mean_charge": -2.36, "in_the_perfect_crystal": -2.41}]}}}, "second_code": {"method": "Our DFT code repeated the stable states in r²SCAN as single points on VASP's structures and spins, with its own PAW files and its own energies of the elements. It then searched each for a lower electronic state, with the spin free and the atoms held. The structures, the band edges, any change in a larger supercell and any hydrogen-like estimate are taken from the first calculation, so those aren't checked. For a localised carrier only the closed shell at its structure was repeated, since its energy is taken from that.", "levels_above_valence_band": {"(−1/−2)": {"VASP_eV": 2.61, "dft_eV": 2.58, "difference_as_percent_of_the_gap": -0.5}}, "formation_energy_from_the_elements_in_mid_gap": {"VASP_eV": 6.0, "dft_eV": 5.95, "difference_as_percent": -1.0}, "search_by_charge": {"−2": "It found no state more than 0.05 eV lower."}}}, "HSE06": {"method": {"name": "HSE06 supercell at one k-point, with the atoms relaxed from where r²SCAN left them after a search in PBEsol, and from its own state with a further hole, and corrected for its size, with r²SCAN's changes of energy in a larger supercell of 168 atoms", "program": "Our DFT code, after the semilocal runs in VASP 6.6.1, with our own scripts for the search, the relaxations and the size correction", "known_error": "As it's run here, against 18 measured levels of s and p elements on a site (13 in Si or Ge), this method was 0.08 eV off on average, or 9% of the gap (36% at worst), and mostly too high, where guessing mid-gap is 32% off. That passed our mark. The tests of the method as it's run here weren't blind: the calculation, and our rules for which values count, were refined after results on those cases had been seen, though nothing was fitted to them. It usually binds a localised hole less deeply than the study in r²SCAN does."}, "values": {"host_band_gap_eV": 5.77, "stable_charges": [1, 0, -1, -2], "further_charges_may_be_stable": true, "transition_levels": [{"charges": "+1/0", "above_valence_band_eV": 0.53, "below_conduction_band_eV": 5.24}, {"charges": "0/-1", "above_valence_band_eV": 1.06, "below_conduction_band_eV": 4.71}, {"charges": "-1/-2", "above_valence_band_eV": 2.23, "below_conduction_band_eV": 3.54}], "capture_of_a_carrier": {"charge_before": -1, "captures": "electron", "zero_phonon_line_eV": 3.54, "relaxation_energy_eV": 0.95, "mean_phonon_energy_meV": 99, "huang_rhys_factor": 9.7, "classical_barrier_to_nonradiative_capture_eV": 1.75, "emission_peak_if_radiative_eV": 2.59, "emission_width_at_300_K_eV": 0.74}}}, "DD-RSH-CAM": {"method": {"name": "DD-RSH-CAM supercell at one k-point, with the atoms relaxed from where r²SCAN left them after a search in PBEsol, and from its own state with a further hole, and corrected for its size, with r²SCAN's changes of energy in a larger supercell of 168 atoms", "program": "Our DFT code, after the semilocal runs in VASP 6.6.1, with our own scripts for the search, the relaxations and the size correction", "known_error": "As it's run here, against 16 measured levels of s and p elements on a site (13 in Si or Ge), this method was 0.10 eV off on average, or 10% of the gap (42% at worst), and mostly too high, where guessing mid-gap is 31% off. That passed our mark. It gave no value for 2 more. The tests of the method as it's run here weren't blind: the calculation, and our rules for which values count, were refined after results on those cases had been seen, though nothing was fitted to them. Localised holes have come out over 1 eV too deep, which for Li in MgO is over 150% of the measured depth."}, "values": {"host_band_gap_eV": 6.87, "stable_charges": [1, 0, -1, -2], "further_charges_may_be_stable": true, "transition_levels": [{"charges": "+1/0", "above_valence_band_eV": 1.25, "below_conduction_band_eV": 5.63}, {"charges": "0/-1", "above_valence_band_eV": 1.84, "below_conduction_band_eV": 5.03}, {"charges": "-1/-2", "above_valence_band_eV": 3.01, "below_conduction_band_eV": 3.86}], "capture_of_a_carrier": {"charge_before": -1, "captures": "electron", "zero_phonon_line_eV": 3.86, "relaxation_energy_eV": 1.0, "mean_phonon_energy_meV": 100, "huang_rhys_factor": 10.0, "classical_barrier_to_nonradiative_capture_eV": 2.04, "emission_peak_if_radiative_eV": 2.86, "emission_width_at_300_K_eV": 0.76}}}}, "agreement": "The functionals r²SCAN, HSE06 and DD-RSH-CAM agree that this defect can turn negative (an acceptor level), but not on whether it can also turn positive (a donor level): in r²SCAN it is stable at a charge of 0, −1 and −2; in HSE06 and DD-RSH-CAM at +1, 0, −1 and −2. A level counts here however deep it is, and needn't dope the crystal. In r²SCAN a state at a disputed charge isn't counted, so that difference may not be real. Further charges may be stable in each. Of the levels that can be compared, (+1/0) differs most: HSE06 and DD-RSH-CAM put it 9% and 18% of the way up their gaps, and differ by 9% of the gap. Levels that aren't settled in r²SCAN are left out of this comparison, and may differ more. These results aren't independent: the hybrids start from r²SCAN's structures and spins, from each other's, or from their own with a further hole, and try no other charge, and r²SCAN takes HSE06's band edges.", "formation_energy_from_the_elements_in_mid_gap": {"about": "The guest comes from its element at 0 K, and any atom that it replaces returns to its own, so no compound limits their chemical potentials. The Fermi level is in the middle of HSE06's gap, and each method has its own lowest charge there. The elements have r²SCAN's structures and magnetic orders in each method, but for weak moments and moves worth under 0.05 eV, and any change that r²SCAN found in a larger supercell is added in each, unless the notes on HSE06 say otherwise. Unless it's noted otherwise, the r²SCAN and rev-vdW-DF2 values are VASP's, shifted by our DFT code's difference from it on single points in r²SCAN. The HSE06 value comes from the same code and supercells as its levels, with no dispersion forces. The rev-vdW-DF2 value comes from single points in VASP on r²SCAN's structures and spins, at each charge within 0.5 eV of the lowest in r²SCAN. HSE06's and rev-vdW-DF2's formation energies haven't been checked against measurements.", "r²SCAN": {"program": "VASP, shifted towards our DFT code", "charge": -2, "energy_eV": 5.95}, "HSE06": {"program": "our DFT code", "charge": -2, "energy_eV": 6.04, "by_charge_with_fermi_level_at_valence_band_top_eV": {"+1": 8.0, "0": 8.53, "−1": 9.58, "−2": 11.81}}, "rev-vdW-DF2": {"program": "VASP, shifted towards our DFT code", "charge": -2, "energy_eV": 5.34}, "agreement": {"on_the_sign": "they agree", "spread_eV": 0.7, "spread_as_percent_of_the_mean_size": 12}}, "explaining_quantities": {"about": "These are for the first supercell, and the charges that came out stable, except those whose energy is only an estimate. Each functional relaxes from the last one's structure, and stops once it's predicted to gain under 8 meV more (16 in r²SCAN, after its first step), so distances may be a few hundredths of an Å off its own minimum, or still the last one's. One k-point can split bonds that should be equal, by as much as 6% for a soft centre in a narrow gap, and so a splitting of that size doesn't show a real distortion. A guest's move off its site may be false too. Orbitals are Kohn–Sham ones at the supercell's one k-point, which misses the band edges, and count from that functional's own valence-band top with no correction for the cell's charge, so they aren't transition levels. The nearest atoms needn't all be bonded.", "host_band_edges_on_r²SCAN's_structure_with_the_mean_potentials_aligned": {"r²SCAN": {"valence_band_top_eV": 0.0, "conduction_band_bottom_eV": 4.98}, "HSE06": {"valence_band_top_eV": -0.69, "conduction_band_bottom_eV": 5.08}}, "host_static_permittivity_in_r²SCAN_principal_values": [7.8, 7.8, 7.8], "r²SCAN": {"moments_and_shares": "within VASP's atomic spheres", "nearest_atoms_of_the_replaced_atom_Å": {"N": [1.73, 1.73, 1.74, 1.74]}, "by_charge": {"-1": {"nearest_atoms_Å": {"N": [2.44, 2.58, 2.58, 2.59, 2.81, 2.9, 2.94], "Si": [3.0, 3.01, 3.02, 3.02, 3.04]}, "guest_off_its_site_Å": 2.27, "largest_move_of_a_host_atom_Å": 0.37, "percent_of_the_trapped_carrier_on_the_guest": 0}, "-2": {"nearest_atoms_Å": {"N": [2.43, 2.57, 2.58, 2.58, 2.81, 2.89, 2.94], "Si": [3.01, 3.01, 3.01, 3.02]}, "guest_off_its_site_Å": 2.26, "largest_move_of_a_host_atom_Å": 0.36, "the_cell's_moment_μB": 0, "highest_filled_orbital": {"eV": 1.0, "percent_on_the_guest": 0}, "lowest_empty_orbital": {"eV": 5.13, "percent_on_the_guest": 17}}}}, "HSE06": {"moments_and_shares": "Hirshfeld's and Voronoi's, in our DFT code", "nearest_atoms_of_the_replaced_atom_Å": {"N": [1.73, 1.73, 1.74, 1.74]}, "by_charge": {"+1": {"nearest_atoms_Å": {"N": [2.48, 2.53, 2.57, 2.62, 2.79, 2.88, 2.9, 3.03], "Si": [3.0, 3.03, 3.03, 3.04]}, "guest_off_its_site_Å": 2.27, "largest_move_of_a_host_atom_Å": 0.45, "the_cell's_moment_μB": 3, "moment_on_the_guest_μB": 0.09, "highest_filled_orbital": {"eV": 0.04, "percent_on_the_guest": 1}, "lowest_empty_orbital": {"eV": 1.46, "percent_on_the_guest": 8}}, "0": {"nearest_atoms_Å": {"N": [2.44, 2.58, 2.59, 2.65, 2.76, 2.88, 2.9, 3.0, 3.04], "Si": [2.97, 2.99, 3.02]}, "guest_off_its_site_Å": 2.33, "largest_move_of_a_host_atom_Å": 0.33, "the_cell's_moment_μB": 2, "moment_on_the_guest_μB": 0.01, "highest_filled_orbital": {"eV": 0.17, "percent_on_the_guest": 6}, "lowest_empty_orbital": {"eV": 1.67, "percent_on_the_guest": 1}}, "-1": {"nearest_atoms_Å": {"N": [2.44, 2.57, 2.58, 2.58, 2.8, 2.9, 2.94], "Si": [3.0, 3.01, 3.02, 3.02, 3.04]}, "guest_off_its_site_Å": 2.27, "largest_move_of_a_host_atom_Å": 0.36, "the_cell's_moment_μB": 1, "moment_on_the_guest_μB": 0.0, "highest_filled_orbital": {"eV": 0.28, "percent_on_the_guest": 2}, "lowest_empty_orbital": {"eV": 2.44, "percent_on_the_guest": 0}}, "-2": {"nearest_atoms_Å": {"N": [2.42, 2.57, 2.58, 2.59, 2.81, 2.9, 2.93], "Si": [3.0, 3.01, 3.01]}, "guest_off_its_site_Å": 2.26, "largest_move_of_a_host_atom_Å": 0.36, "the_cell's_moment_μB": 0, "highest_filled_orbital": {"eV": 0.97, "percent_on_the_guest": 0}, "lowest_empty_orbital": {"eV": 5.96, "percent_on_the_guest": 11}}}}, "DD-RSH-CAM": {"moments_and_shares": "Hirshfeld's and Voronoi's, in our DFT code", "nearest_atoms_of_the_replaced_atom_Å": {"N": [1.73, 1.74, 1.74, 1.74]}, "by_charge": {"+1": {"nearest_atoms_Å": {"N": [2.43, 2.59, 2.65, 2.68, 2.72, 2.87, 2.89, 2.98, 3.0], "Si": [2.94, 2.97, 3.02]}, "guest_off_its_site_Å": 2.38, "largest_move_of_a_host_atom_Å": 0.33, "the_cell's_moment_μB": 3, "moment_on_the_guest_μB": 0.02, "highest_filled_orbital": {"eV": 0.09, "percent_on_the_guest": 6}, "lowest_empty_orbital": {"eV": 2.85, "percent_on_the_guest": 2}}, "0": {"nearest_atoms_Å": {"N": [2.43, 2.58, 2.59, 2.68, 2.76, 2.86, 2.95, 2.99], "Si": [2.98, 2.99, 2.99, 3.03]}, "guest_off_its_site_Å": 2.33, "largest_move_of_a_host_atom_Å": 0.34, "the_cell's_moment_μB": 2, "moment_on_the_guest_μB": 0.01, "highest_filled_orbital": {"eV": 0.18, "percent_on_the_guest": 5}, "lowest_empty_orbital": {"eV": 3.24, "percent_on_the_guest": 1}}, "-1": {"nearest_atoms_Å": {"N": [2.43, 2.57, 2.58, 2.59, 2.8, 2.91, 2.94], "Si": [3.0, 3.01, 3.02, 3.02, 3.04]}, "guest_off_its_site_Å": 2.27, "largest_move_of_a_host_atom_Å": 0.37, "the_cell's_moment_μB": 1, "moment_on_the_guest_μB": 0.0, "highest_filled_orbital": {"eV": 0.29, "percent_on_the_guest": 6}, "lowest_empty_orbital": {"eV": 3.9, "percent_on_the_guest": 0}}, "-2": {"nearest_atoms_Å": {"N": [2.41, 2.58, 2.58, 2.58, 2.81, 2.89, 2.93], "Si": [3.0, 3.0]}, "guest_off_its_site_Å": 2.25, "largest_move_of_a_host_atom_Å": 0.37, "the_cell's_moment_μB": 0, "highest_filled_orbital": {"eV": 0.98, "percent_on_the_guest": 0}, "lowest_empty_orbital": {"eV": 7.05, "percent_on_the_guest": 12}}}}}, "structure": {"host": {"relaxed_in": "r²SCAN", "relaxed_by": "our DFT code", "cell": {"a": 7.606, "c": 2.906}, "sites": [["Si", "6h", 0.1754, 0.406, 0.25], ["N", "2c", "1/3", "2/3", 0.25], ["N", "6h", 0.3303, 0.2991, 0.25]], "starting_structure": "a measured one from the Crystallography Open Database"}, "defect_in_r²SCAN": {"supercell_vectors_Å": [[3.803, -6.587, 5.812], [-7.606, 0.0, 5.812], [-3.803, -6.587, -5.812]], "the_16_nearest_atoms_from_the_guest_by_charge_Å": {"-1": [["N", 1.75, 1.7, 0.03], ["N", -2.57, -0.22, 0.02], ["N", -1.13, 1.66, 1.62], ["N", -1.16, 1.7, -1.56], ["N", 1.1, -2.58, 0.03], ["N", 2.47, -0.59, -1.41], ["N", 2.47, -0.6, 1.48], ["Si", -2.28, -1.95, 0.02], ["Si", 2.57, -1.57, 0.03], ["Si", 2.39, 1.2, -1.41], ["Si", -2.52, 0.78, -1.48], ["Si", -2.51, 0.78, 1.53], ["N", -1.34, -2.34, -1.41], ["Si", 2.39, 1.2, 1.47], ["N", -1.34, -2.34, 1.45], ["Si", 0.25, -3.1, -1.42]], "-2": [["N", 1.74, 1.69, 0.05], ["N", -1.16, 1.68, -1.56], ["N", -1.12, 1.63, 1.65], ["N", -2.57, -0.23, 0.04], ["N", 1.09, -2.59, 0.05], ["N", 2.46, -0.6, -1.39], ["N", 2.46, -0.6, 1.5], ["Si", 2.56, -1.58, 0.05], ["Si", 2.38, 1.2, -1.39], ["Si", -2.28, -1.97, 0.03], ["Si", -2.52, 0.76, -1.47], ["N", -1.34, -2.34, -1.39], ["Si", -2.51, 0.77, 1.55], ["Si", 2.39, 1.19, 1.49], ["N", -1.34, -2.35, 1.47], ["Si", 0.25, -3.12, -1.4]]}}}, "notes": {"on all the methods": ["Charges from +4 to −2 were calculated, in a supercell of 84 atoms whose images lie 9.6 Å apart. There, at one mean-value k-point, away from Γ, VASP relaxed 120 defect structures with PBEsol, and then, with r²SCAN, the best at each charge that the defect held. A relaxation stops, often at its first step in the second functional, once it is predicted to gain under 4 meV more in the first or 8 meV in the second (16 after its first step), and that gain is counted. One that runs out of steps may have up to 50 meV left. The size correction (after Kumagai and Oba) uses a static permittivity of 7.7 to 7.8 by axis. Of the structures in PBEsol, 72 began from random distortions, at charges of +3, +2, +1, 0, −1 and −2, and four of these came to no usable end. Where PBEsol left other forms near the best there, the lowest few were relaxed in r²SCAN too. That stage found no clearly lower state that is counted.", "Only the nearest neighbours are listed, so longer bonds may be left out.", "Every value leaves out spin–orbit coupling, which in r²SCAN hardly changes the host's gap.", "The host was relaxed with its symmetry kept. On a coarser k-mesh that both codes took, VASP's gap with the supercell's PAW files differs from our DFT code's in HSE06 by −0.003 eV (−0.1%), and in DD-RSH-CAM by +0.005 eV (+0.1%).", "DD-RSH-CAM's share of exact exchange comes from the electronic permittivity in r²SCAN, and wasn't made self-consistent. Fitted to the screening in the random-phase approximation on r²SCAN's bands, its inverse range is 1.46 Å⁻¹.", "The search can still miss a lower structure. In 91 settled defects of a random sample, twelve further random starting structures at each charge that they held lowered the least energy at some Fermi level by over 0.1 eV in 11, in r²SCAN's first supercell. The median of those falls was 0.4 eV (17% of the gap), and the largest 1.9 eV. Counting unstable charges too, 27 of 424 states fell by over 0.1 eV. This record's values include no such further random structures.", "To scale any error here, 0.1 eV is 1.7% of this crystal's gap in HSE06. The tests and other runs of ours that the methods' notes cite mostly used earlier builds of the programs."], "on r²SCAN": ["Aligned by the mean electrostatic potential, HSE06's valence-band top lies 0.69 eV below r²SCAN's, and its conduction-band bottom 0.10 eV above r²SCAN's, whose gap is 4.98 eV with the supercell's settings. Unless it is said below, a deep level stays put while those edges move, so its depth changes by that edge's shift.", "With r²SCAN, VASP also relaxed the states that are stable or nearly so in a larger supercell, of 168 atoms whose images lie 13.2 Å apart, and corrected them likewise. That changed their energies by +0.54 eV at +3, +0.04 eV at −1, +0.03 eV at −1 with the hole trapped, +0.02 eV at −1 with the hole trapped in another way and +0.01 eV at −2. The results include those changes, while the structures and the relaxation that follows a capture are the first cell's. Any other charge takes the change of the nearest one that was repeated without a trapped carrier. Counting from the valence-band top, the first cell alone gave (0/−1) not settled; (−1/−2) at 2.63 eV.", "The level (0/−1) isn't given: a further hole may well be held like the one before it, but this method can't show how deeply. At the level (−1/−2) the hole is localised on a single N (one with 2 Si neighbours). Its energy is taken from the orbital that it empties, in the distorted cell with that orbital filled, since r²SCAN would spread it out, and moves with the valence-band top from r²SCAN to HSE06. It isn't known whether the defect can turn positive.", "At a charge of −2, it has 7 N at 2.43 to 2.94 Å, where Si had 4 N at 1.73 Å (of which 1 N is now 4.07 Å away), and lies 2.3 Å off the site. At a charge of −1 the defect has the localised hole. 71% of its orbital is on one N, with 6% on another N nearby. The first N's 2 bonds to Si, of 1.61 Å, lengthen by 0.08 Å.", "At a charge of −1 the defect can capture an electron from the conduction-band bottom, which frees 3.15 eV. The atoms then move, by 1.0 amu^½ Å in mass-weighted distance, and give 0.84 eV to phonons, so the emission peaks at 2.31 eV. Of that relaxation, 0.24 eV is the correction for the cell's size, mostly for the ions' polarisation beyond it. The motion and its forces are only those within the cell. By the forces that set off that motion, the phonons' mean energy is 100 meV, and so the Huang–Rhys factor is 8.5. That makes the band 0.68 eV wide at half its height in the cold, and 0.70 eV at 300 K. The two states' parabolas cross 1.6 eV up, which is the classical barrier to capture without light. Any error in HSE06's gap passes into these energies. Stiff modes rule the phonons' mean energy, so the Huang–Rhys factor is a lower bound. The electron is taken from its band's edge, though by this method it first traps itself in this crystal, by perhaps 0.28 eV, which would lower the zero-phonon line by as much. In our tests of an earlier version of this method in GaN, emission peaks were 0.15 to 0.9 eV too low, or 4 to 26% of its gap.", "These further numbers aren't settled. States at a charge of +1 and 0 aren't counted, since this method can't put a further, loosely held hole on the same footing as the trapped first one. If they are counted, then by r²SCAN's own states, at +4, +3, +2, +1, 0, −1 and −2, without the trapped one, (+1/0) lies 0.59 eV above the valence-band top, and (0/−1) lies 1.20 eV above the valence-band top.", "By this method a hole also traps itself in the perfect crystal, by 0.16 eV, so no more than the rest of its depth binds it to the defect.", "These numbers aren't settled, and are only for information. With the Fermi level at the valence-band top, the formation energy came out at 9.78 eV or less at a charge of 0. A bound isn't a run's energy, but that of the next charge with a weakly bound carrier added.", "With the Fermi level at the valence-band top, the formation energy is 10.36 eV at a charge of +3. By these runs that charge is never stable, and in a larger cell the defect may not keep it.", "N₂ is taken as no richer than at 1000 K and 1 bar, and all else is at 0 K.", "The supercell's shape and volume were held, and the strain around this Ba reaches its images, so the formation energies may be too high or too low.", "HSE06 often makes so wide a gap too narrow, by a few tenths of an eV or, in the widest, by over 2 eV, so levels may lie further from one edge or both than is given, and one just inside the true gap may be missed. The edges' error also passes into the formation energies of charged states, and of those with a shallow or localised carrier.", "The chemical potentials rest on energies at 0 K in r²SCAN, by our DFT code, of the elements, the host and any competing phases, each relaxed within its symmetry and searched for lower magnetic states in small cells. Those phases were picked from lists of known and predicted crystals by earlier calculations and learned potentials' estimates, so one may have been missed. Unmeasured cells that seem to be only the host with a little of the guest weren't counted.", "At a charge of −2 it has moved so far that it is really an interstitial beside a vacancy."], "on HSE06": ["Our DFT code then relaxed the perfect cell and ten of the defect's structures in HSE06, on the same lattice. The perfect cell's atoms hardly moved. The valence-band top and the gap of 5.77 eV are HSE06's by our DFT code for the crystal's own cell, whose atoms were relaxed likewise, but on a k-mesh and with its symmetry kept. That hardly changed the gap.", "At each structure's end our DFT code searched for a lower electronic state, with the net spin free. The atoms were held in that search, so it can miss a state that is lower only once they have moved. For the states that count it found none more than 0.03 eV lower.", "At a charge of 0 the defect was also relaxed from this hybrid's state at a charge of −1, with a further hole put on another N nearby, which gave the state that counts, whose gain on relaxing is from there. It takes the larger supercell's change at −1, whatever is said of its own charge. At a charge of +1 the defect was also relaxed from this hybrid's state at a charge of 0, with a further hole put on another N nearby, which gave the state that counts, whose gain on relaxing is from there. It takes the larger supercell's change at 0, whatever is said of its own charge.", "With r²SCAN, VASP also relaxed the states that are stable or nearly so in a larger supercell, of 168 atoms whose images lie 13.2 Å apart, and corrected them likewise. That changed their energies by +0.54 eV at +3, +0.02 eV at −1 and +0.01 eV at −2. HSE06 wasn't run in that cell, and its energies at those charges are given the same changes. Any other charge takes the change of the nearest one that was repeated without a trapped carrier. Where its own hole is spread and not trapped, that state takes the change of the one without it.", "As the Fermi level rises through the gap, the defect's charge goes from +1 to 0, then −1, then −2. (+1/0) lies 0.53 eV above the valence-band top and 5.24 eV below the conduction-band bottom. (0/−1) lies 1.06 eV above the valence-band top and 4.71 eV below the conduction-band bottom. (−1/−2) lies 2.23 eV above the valence-band top and 3.54 eV below the conduction-band bottom.", "Counting from the valence-band top, the study from r²SCAN's energies, in the same gap, has (0/−1) not settled; (−1/−2) at 2.61 eV. That study's energy at a charge of −1 isn't plain r²SCAN's, whose self-interaction tends to spread a carrier. The trapped hole's energy is taken from its orbital, as calculated in the same structure without that carrier.", "At a charge of −2, it has 7 N at 2.42 to 2.93 Å, where Si had 4 N at 1.73 Å (of which 1 N is now 4.08 Å away), and lies 2.3 Å off the site. At a charge of −1, with one unpaired electron and 68% of the atoms' spin on one N, it has 7 N at 2.44 to 2.94 Å, where Si had 4 N at 1.73 Å (of which 1 N is now 4.08 Å away), and lies 2.3 Å off the site. At a charge of 0, with two unpaired electrons and 68% of the atoms' spin on two N, it has 7 N at 2.44 to 2.90 Å and 1 Si at 2.97 Å, where Si had 4 N at 1.73 Å (of which 1 N is now 4.12 Å away), and lies 2.3 Å off the site. At a charge of +1, with three unpaired electrons and 66% of the atoms' spin on three N, it has 7 N at 2.48 to 2.90 Å and 1 Si at 3.00 Å, where Si had 4 N at 1.73 Å (of which 1 N is now 4.03 Å away), and lies 2.3 Å off the site.", "The defect's own relaxation in HSE06 gained 0.39 eV at +4, 0.15 eV at +3, 1.15 eV at +1, 0.76 eV at 0, 0.01 eV at −1 and 0.01 eV at −2. With self-interaction taken out, the study in r²SCAN traps a hole 2.61 eV from the valence-band top, at a charge of −1. Methods can differ by half an eV or more on such a carrier, even on one structure.", "At a charge of −1 the defect can capture an electron from the conduction-band bottom, which frees 3.54 eV. The atoms then move, by 1.0 amu^½ Å in mass-weighted distance, and give 0.95 eV to phonons, so the emission peaks at 2.59 eV. Of that relaxation, 0.24 eV is the correction for the cell's size, mostly for the ions' polarisation beyond it. The motion and its forces are only those within the cell. By the forces that set off that motion, the phonons' mean energy is 99 meV, and so the Huang–Rhys factor is 9.7. That makes the band 0.72 eV wide at half its height in the cold, and 0.74 eV at 300 K. The two states' parabolas cross 1.8 eV up, which is the classical barrier to capture without light. Any error in HSE06's gap passes into these energies. Stiff modes rule the phonons' mean energy, so the Huang–Rhys factor is a lower bound. This hybrid's light, as it's calculated here, wasn't checked against measurement.", "These further numbers aren't settled. A state at a charge of +2 isn't counted, since a carrier is held only weakly or loosely, and a distortion that wasn't calculated might trap it. If it is counted, then by HSE06's own states, at +4, +3, +2, +1, 0, −1 and −2, the uncounted state at a charge of +2 misses being stable by 0.24 eV.", "HSE06 often makes so wide a gap too narrow, by a few tenths of an eV or, in the widest, by over 2 eV, so levels may lie further from one edge or both than is given, and one just inside the true gap may be missed.", "The search can miss holes that are trapped on separate anions, and the hybrid was given a further start for them only where its notes say so, on one choice of atoms. So a state with several holes may lie lower than any here, by some tenths of an eV or more, which would move or add levels on the valence band's side.", "A further hole began with its spin parallel to the others. ", "At a charge of −2, −1, 0 and +1 it has moved so far that it is really an interstitial beside a vacancy."], "on DD-RSH-CAM": ["Our DFT code then relaxed the perfect cell and ten of the defect's structures in DD-RSH-CAM, on the same lattice. The perfect cell's atoms moved by up to 0.01 Å, which gained 0.00 eV, and the defect's structures were given the same moves beforehand. The valence-band top and the gap of 6.87 eV are DD-RSH-CAM's by our DFT code for the crystal's own cell, whose atoms were relaxed likewise, but on a k-mesh and with its symmetry kept. That hardly changed the gap. DD-RSH-CAM's share of exact exchange falls from 100% at short range to 25% at long range, which is the inverse of the crystal's electronic permittivity, and is half way between at 0.3 Å.", "At each structure's end our DFT code searched for a lower electronic state, with the net spin free. The atoms were held in that search, so it can miss a state that is lower only once they have moved. For the states that count it found none more than 0.03 eV lower.", "At a charge of 0 the defect was also relaxed from this hybrid's state at a charge of −1, with a further hole put on another N nearby, which gave the state that counts, whose gain on relaxing is from there. It takes the larger supercell's change at −1, whatever is said of its own charge. At a charge of +1 the defect was also relaxed from this hybrid's state at a charge of 0, with a further hole put on another N nearby, which gave the state that counts, whose gain on relaxing is from there. It takes the larger supercell's change at 0, whatever is said of its own charge.", "With r²SCAN, VASP also relaxed the states that are stable or nearly so in a larger supercell, of 168 atoms whose images lie 13.2 Å apart, and corrected them likewise. That changed their energies by +0.54 eV at +3, +0.02 eV at −1 and +0.01 eV at −2. DD-RSH-CAM wasn't run in that cell, and its energies at those charges are given the same changes. Any other charge takes the change of the nearest one that was repeated without a trapped carrier. Where its own hole is spread and not trapped, that state takes the change of the one without it.", "As the Fermi level rises through the gap, the defect's charge goes from +1 to 0, then −1, then −2. (+1/0) lies 1.25 eV above the valence-band top and 5.63 eV below the conduction-band bottom. (0/−1) lies 1.84 eV above the valence-band top and 5.03 eV below the conduction-band bottom. (−1/−2) lies 3.01 eV above the valence-band top and 3.86 eV below the conduction-band bottom.", "Counting from the valence-band top, the study from r²SCAN's energies, in HSE06's gap of 5.8 eV, has (0/−1) not settled; (−1/−2) at 2.61 eV. That puts (−1/−2) 3.15 eV below HSE06's conduction-band bottom. That study's energy at a charge of −1 isn't plain r²SCAN's, whose self-interaction tends to spread a carrier. The trapped hole's energy is taken from its orbital, as calculated in the same structure without that carrier.", "At a charge of −2, it has 7 N at 2.41 to 2.93 Å, where Si had 4 N at 1.73 Å (of which 1 N is now 4.09 Å away), and lies 2.2 Å off the site. At a charge of −1, with one unpaired electron and 71% of the atoms' spin on one N, it has 7 N at 2.43 to 2.94 Å, where Si had 4 N at 1.73 Å (of which 1 N is now 4.10 Å away), and lies 2.3 Å off the site. At a charge of 0, with two unpaired electrons and 72% of the atoms' spin on two N, it has 7 N at 2.43 to 2.95 Å, where Si had 4 N at 1.73 Å (of which 1 N is now 4.14 Å away), and lies 2.3 Å off the site. At a charge of +1, with three unpaired electrons and 72% of the atoms' spin on three N, it has 7 N at 2.43 to 2.89 Å and 1 Si at 2.94 Å, where Si had 4 N at 1.73 Å (of which 1 N is now 4.17 Å away), and lies 2.4 Å off the site.", "The defect's own relaxation in DD-RSH-CAM gained 0.74 eV at +4, 0.26 eV at +3, 0.77 eV at +1, 0.66 eV at 0, 0.03 eV at −1 and 0.03 eV at −2. With self-interaction taken out, the study in r²SCAN traps a hole 2.61 eV from the valence-band top, at a charge of −1. Methods can differ by half an eV or more on such a carrier, even on one structure.", "At a charge of −1 the defect can capture an electron from the conduction-band bottom, which frees 3.86 eV. The atoms then move, by 1.0 amu^½ Å in mass-weighted distance, and give 1.00 eV to phonons, so the emission peaks at 2.86 eV. Of that relaxation, 0.25 eV is the correction for the cell's size, mostly for the ions' polarisation beyond it. The motion and its forces are only those within the cell. By the forces that set off that motion, the phonons' mean energy is 100 meV, and so the Huang–Rhys factor is 10. That makes the band 0.74 eV wide at half its height in the cold, and 0.76 eV at 300 K. The two states' parabolas cross 2.0 eV up, which is the classical barrier to capture without light. Any error in DD-RSH-CAM's gap passes into these energies. Stiff modes rule the phonons' mean energy, so the Huang–Rhys factor is a lower bound. This hybrid's light, as it's calculated here, wasn't checked against measurement.", "These further numbers aren't settled. A state at a charge of +2 isn't counted, since a carrier is held only weakly or loosely, and a distortion that wasn't calculated might trap it. If it is counted, then by DD-RSH-CAM's own states, at +4, +3, +2, +1, 0, −1 and −2, (+2/+1) lies 0.17 eV above the valence-band top.", "The search can miss holes that are trapped on separate anions, and the hybrid was given a further start for them only where its notes say so, on one choice of atoms. So a state with several holes may lie lower than any here, by some tenths of an eV or more, which would move or add levels on the valence band's side.", "A further hole began with its spin parallel to the others. ", "At a charge of −2, −1, 0 and +1 it has moved so far that it is really an interstitial beside a vacancy."]}, "run_times": ["HSE06 single point, with a search for lower states, in our DFT code (84 atoms): 217 s on 8 vCPUs (AMD EPYC).", "HSE06 relaxation, with a search for lower states, in our DFT code, 3 runs (84 atoms): 79 to 1,977 s each on 8 vCPUs (AMD EPYC, Intel Xeon).", "HSE06 band edges of the host in our DFT code (14 atoms): 9 s on 16 vCPUs (AMD EPYC).", "HSE06 relaxation of the host's own cell in our DFT code (14 atoms): 15 s on 8 vCPUs (AMD EPYC).", "HSE06 band edges of the host in our DFT code (14 atoms): 36 s on 8 vCPUs (Intel Xeon).", "HSE06 relaxation, with a search for lower states, in our DFT code, 7 runs (84 atoms): 18 to 44 s each on one H200.", "HSE06 relaxation, with a search for lower states, in our DFT code (84 atoms): 16 s on one H100.", "DD-RSH-CAM single point, with a search for lower states, in our DFT code (84 atoms): 264 s on 8 vCPUs (AMD EPYC).", "DD-RSH-CAM relaxation, with a search for lower states, in our DFT code, 3 runs (84 atoms): 142 to 4,451 s each on 8 vCPUs (AMD EPYC, Intel Xeon).", "DD-RSH-CAM band edges of the host in our DFT code (14 atoms): 12 s on 16 vCPUs (AMD EPYC).", "DD-RSH-CAM relaxation of the host's own cell in our DFT code (14 atoms): 55 s on 8 vCPUs (Intel Xeon).", "DD-RSH-CAM band edges of the host in our DFT code (14 atoms): 49 s on 8 vCPUs (Intel Xeon).", "DD-RSH-CAM relaxation, with a search for lower states, in our DFT code, 8 runs (84 atoms): 21 to 52 s each on one H200.", "HSE06 single point, with a search for lower states, in our DFT code (84 atoms): 19 s on one H200.", "DD-RSH-CAM single point, with a search for lower states, in our DFT code (84 atoms): 15 s on one H200.", "HSE06 single point of a reference in our DFT code, 2 runs (1 to 2 atoms): 13 to 30 s each on 8 vCPUs (AMD EPYC).", "r²SCAN single point, with a search for lower states, in our DFT code, 3 runs (84 atoms): 31 to 44 s each on 8 vCPUs (AMD EPYC).", "r²SCAN single point of a reference in our DFT code, 2 runs (1 to 2 atoms): 3 to 4 s each on 8 vCPUs (AMD EPYC)."]}